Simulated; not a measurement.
{"formula": "CsKTlCl3", "space_group": "P2_1/m", "property": "relaxed structure and formation energy", "method": {"name": "r²SCAN+rVV10", "program": "our DFT code"}, "notes": ["A learned potential took the relaxation's first steps, and DFT finished it. No distortion of lower symmetry was looked for, except any that an order of spins or orbitals brings, so the crystal may be unstable against one.", "The values with spin–orbit coupling rest on a further run, with no atom moved. All the others leave it out. In our tests on six compounds, our DFT code and VASP differed by 0.01 eV per atom on average in the coupling's effect on the formation energy.", "The hull is built from a list of measured and predicted phases of these elements, in the same method. Most of those were relaxed by a learned potential and then loosely by DFT, which in a few left the potential's cell as it was.", "Without spin–orbit coupling, which lowers free atoms of Tl, Pb, Bi and Po, the cohesive energy is too high.", "A label such as Cl1 counts that element's sites, in the structure's order.", "The formation energy is relative to bcc Cs, bcc K, hcp Tl and Cl₂ molecules.", "Our list of phases has no other structure of this formula, so none was compared.", "Without spin–orbit coupling, the gap in r²SCAN+rVV10 of a halide of Tl or Pb is typically about 10% too narrow.", "With spin–orbit coupling a gap in r²SCAN+rVV10 is usually too narrow, so it needn't be nearer the real one than the gap without."], "values": {"formation_energy_eV_per_atom": -1.9, "energy_above_hull_meV_per_atom": 47, "cohesive_energy_eV_per_atom": 3.23, "band_gap_eV": 3.6, "gap_is_direct": false, "least_direct_gap_eV": 3.64, "density_g_per_cm3": 3.89, "volume_Å3_per_atom": 34.31, "magnetic_order": "none", "formation_energy_with_spin_orbit_eV_per_atom": -1.873, "band_gap_with_spin_orbit_eV": 3.44, "least_direct_gap_with_spin_orbit_eV": 3.48, "dimensions_of_bonding": 3, "is_polar": false, "nearest_neighbours_Å": {"Tl–Cl": 3.05, "K–Cl": 3.11, "Cs–Cl": 3.45}, "neighbours": {"Cs": "7 Cl at 3.45 to 3.50 Å", "K": "6 Cl (1 at 3.11, 3 at 3.15 and 2 at 3.18 Å) [KCl₆ trigonal prism]", "Tl": "5 Cl at 3.05 to 3.29 Å", "Cl1": "1 Tl at 3.05 Å, 3 K (1 at 3.15 and 2 at 3.18 Å) and 2 Cs at 3.49 Å", "Cl2": "3 K (1 at 3.11 and 2 at 3.15 Å), 1 Tl at 3.14 Å and 2 Cs at 3.46 Å", "Cl3": "3 Tl (2 at 3.06 and 1 at 3.29 Å) and 3 Cs (1 at 3.45 and 2 at 3.50 Å)"}, "lowest_mixture_of_other_formulas": [{"formula": "CsCl", "space_group": "Pm-3m", "share_of_atoms": 0.333, "formation_energy_eV_per_atom": -2.341, "structure_is_from": "the Materials Project"}, {"formula": "KCl", "space_group": "Fm-3m", "share_of_atoms": 0.333, "formation_energy_eV_per_atom": -2.288, "structure_is_from": "the Materials Project"}, {"formula": "TlCl", "space_group": "Pm-3m", "share_of_atoms": 0.333, "formation_energy_eV_per_atom": -1.214, "structure_is_from": "the Materials Project"}], "energy_above_that_mixture_meV_per_atom": 47}, "structure": {"cell": {"a": 7.986, "b": 4.397, "c": 12.03, "beta": 102.99}, "sites": [["Cs", "2e", 0.1581, 0.25, 0.2012], ["K", "2e", 0.735, 0.25, 0.451], ["Tl", "2e", 0.3676, 0.25, 0.8575], ["Cl", "2e", 0.0592, 0.25, 0.6556], ["Cl", "2e", 0.54, 0.25, 0.6477], ["Cl", "2e", 0.7663, 0.25, 0.0087]], "relaxed_in": "r²SCAN+rVV10", "before_relaxation": {"source": "a calculated one from the Alexandria database", "space_group": "P2_1/m", "cell": {"a": 8.117, "b": 4.603, "c": 12.218, "beta": 102.44}, "sites": [["Cs", "2e", 0.157, 0.25, 0.2009], ["K", "2e", 0.7336, 0.25, 0.4506], ["Tl", "2e", 0.3617, 0.25, 0.8577], ["Cl", "2e", 0.0571, 0.25, 0.6556], ["Cl", "2e", 0.5396, 0.25, 0.6506], ["Cl", "2e", 0.7601, 0.25, 0.0082]]}}, "notes_on_the_results": {"notes": ["Through its 5 Cl, Tl shares edges with 2 Tl, and corners with 2 Tl (Tl–Cl–Tl 92°). That count leaves out Cs and K.", "No moments survive from a start with parallel spins.", "The band gap is indirect, from a point near k = (0.18, 0.35, −0.42) to a point near k = (0.48, 0.48, −0.42). The least direct gap lies at a point near k = (0.21, 0.47, −0.39). Here k is in the reciprocal axes of the conventional cell."], "on_the_method": {"known_error": "On compounds with a large volume per atom in our tests, it missed measured formation enthalpies by 0.06 eV per atom and volumes by 1.7% on average. Its competing phases and elements may have used any of our builds. Put on one zero, their energies agreed within 0.13 meV per atom in nine of ten, but about one magnetic run in fifty ended in another state."}}, "run_times": {"relaxation_and_ground_state": ["The learned potential PET-MAD, first guess at the structure, which DFT may not use (12 atoms): 13 s on 4 vCPUs (AMD EPYC).", "Our DFT code, r²SCAN+rVV10 single point, 2 runs (12 atoms): 10 s (18 k-points) and 22 s (24 k-points, spin-polarised) on 4 vCPUs (Intel Xeon).", "Our DFT code, r²SCAN+rVV10 relaxation, 2 runs (12 atoms): 6 s (100 k-points, 2 steps) and 19 s (24 k-points, 7 steps) on 16 vCPUs.", "Our DFT code, r²SCAN+rVV10 single point with band energies, 4 runs (12 atoms, 24 k-points): from 5 s (bands at 70 k-points) to 12 s (bands at 53 k-points) on 16 vCPUs, summing to 31 s.", "Our DFT code, r²SCAN+rVV10+SOC single point with band energies, 2 runs (12 atoms, 18 k-points): 10 s (bands at 15 k-points) and 17 s (with a search for the band edges over many further k-points) on 16 vCPUs (Intel Xeon).", "Together these used 25 vCPU-minutes."]}}